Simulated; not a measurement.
{"formula": "LaI3", "space_group": "Cmcm", "property": "Seebeck coefficient against doping and temperature", "of": {"carriers": "electrons"}, "method": {"name": "Boltzmann equation at a constant relaxation time, on r²SCAN's bands with spin–orbit coupling and without rVV10", "program": "The DFT code and BoltzTraP2 26.3.1", "known_error": "In our only tests with gaps over 1 eV in r²SCAN, on three oxides and TiCoSb, whose gaps reach 2.2 eV, it fell short of all 14 measured coefficients, typically by a third. Our checks add no k-points between the lines that a note describes, so a value can occasionally be off by several times what they show, above all where many bands cross near an edge, as in a supercell."}, "notes": ["Each mass is that of one parabolic band with as many electrons and the same conductivity or Seebeck coefficient.", "The values without an axis are for grains of all orientations side by side.", "While one sign of carrier conducts, the coefficient depends on how the relaxation time changes with energy, and not on its length. The second set of values has scattering in proportion to the density of states, which in doped crystals missed measurements by more, nearly always falling short, and sometimes had the wrong sign.", "The highest power factor is sought among the dopings of 10¹⁷ to 10²¹ per cm³ that give the coefficient the carriers' own sign, and leave the Fermi level within 0.5 eV of the gap.", "Doping only moves the Fermi level in the static crystal's bands, which is crude at 10²¹ per cm³. Phonon drag and polarons are left out, and whether the crystal can be so doped or so heated isn't calculated.", "The remaining notes are on the crystal's structure and ground state.", "The gap of a halide in r²SCAN+rVV10 is typically 25 to 35% too narrow, by our tests.", "With spin–orbit coupling a gap in r²SCAN+rVV10 is usually too narrow, so it needn't be nearer the real one than the gap without."], "values": {"net_doping_per_cm3": [1e+18, 1e+19, 1e+20, 1e+21], "seebeck_coefficient_microvolt_per_K": {"300 K": [-539, -342, -157, -29], "600 K": [-626, -428, -234, -68], "900 K": [-693, -495, -299, -117]}, "seebeck_coefficient_with_scattering_by_density_of_states_microvolt_per_K": {"300 K": [-493, -297, -114, 23], "600 K": [-575, -377, -183, -10], "900 K": [-644, -446, -249, -64]}, "seebeck_coefficient_by_axis_microvolt_per_K": {"a": {"300 K": [-536, -339, -153, -22], "600 K": [-620, -422, -228, -62], "900 K": [-688, -490, -293, -112]}, "b": {"300 K": [-549, -352, -166, -39], "600 K": [-638, -440, -246, -79], "900 K": [-703, -505, -308, -125]}, "c": {"300 K": [-533, -336, -151, -21], "600 K": [-618, -420, -226, -61], "900 K": [-686, -488, -292, -111]}}, "conductivity_over_relaxation_time_1e18_per_ohm_m_s": {"300 K": [0.019, 0.19, 1.8, 11], "600 K": [0.014, 0.14, 1.3, 7.7], "900 K": [0.0075, 0.075, 0.71, 4.8]}, "conductivity_over_relaxation_time_by_axis_1e18_per_ohm_m_s": {"a": {"300 K": [0.02, 0.2, 1.9, 11], "600 K": [0.015, 0.15, 1.4, 7.5], "900 K": [0.0077, 0.076, 0.72, 4.7]}, "b": {"300 K": [0.018, 0.18, 1.8, 14], "600 K": [0.015, 0.15, 1.4, 9.3], "900 K": [0.0084, 0.084, 0.8, 5.6]}, "c": {"300 K": [0.018, 0.18, 1.7, 8.8], "600 K": [0.013, 0.13, 1.2, 6.3], "900 K": [0.0065, 0.065, 0.61, 3.9]}}, "undoped_seebeck_coefficient_microvolt_per_K": {"900 K": 751}, "undoped_seebeck_coefficient_with_scattering_by_density_of_states_microvolt_per_K": {"900 K": 948}, "undoped_seebeck_coefficient_by_axis_microvolt_per_K": {"a": {"900 K": 481}, "b": {"900 K": 423}, "c": {"900 K": 983}}, "undoped_conductivity_over_relaxation_time_1e18_per_ohm_m_s": {"900 K": 2.7e-05}, "undoped_conductivity_over_relaxation_time_by_axis_1e18_per_ohm_m_s": {"a": {"900 K": 1.7e-05}, "b": {"900 K": 1.8e-05}, "c": {"900 K": 4.6e-05}}, "undoped_carriers_of_each_sign_per_cm3": {"900 K": 690000000000000.0}, "fermi_level_above_the_conduction_band_bottom_eV": {"300 K": [-0.1, -0.04, 0.04, 0.2], "600 K": [-0.26, -0.14, -0.01, 0.15], "900 K": [-0.47, -0.29, -0.11, 0.08]}, "conductivity_mass_in_electron_masses": {"300 K": [1.5, 1.5, 1.6, 2.6], "600 K": [2.0, 2.0, 2.1, 3.7], "900 K": [3.7, 3.8, 3.9, 5.9]}, "seebeck_mass_in_electron_masses": {"300 K": [1.4, 1.4, 1.4, 0.96], "600 K": [1.4, 1.4, 1.4, 1.2], "900 K": [1.6, 1.6, 1.6, 1.5]}, "highest_power_factor_over_relaxation_time_1e10_W_per_m_K2_s": {"300 K": 4.5, "600 K": 8.0, "900 K": 8.5}, "doping_at_that_power_factor_per_cm3": {"300 K": 1e+20, "600 K": 2e+20, "900 K": 4e+20}, "seebeck_coefficient_at_that_power_factor_microvolt_per_K": {"300 K": -149, "600 K": -177, "900 K": -192}, "gap_of_these_bands_eV": 1.96}, "structure": {"cell": {"a": 4.43, "b": 14.004, "c": 10.072}, "sites": [["La", "4c", 0, 0.243, 0.25], ["I", "4c", 0, 0.5789, 0.25], ["I", "8f", 0, 0.144, 0.5645]], "relaxed_in": "r²SCAN+rVV10", "starting_structure": "a calculated one from the Materials Project"}, "ground_state": {"method": "r²SCAN+rVV10", "program": "dft", "energy_above_hull_meV_per_atom": 0, "magnetic_order": "none"}, "notes_on_the_results": {"notes": ["The bands have a gap of 1.96 eV, against a gap of 2.19 eV without spin–orbit coupling. r²SCAN puts empty f bands too low and filled ones too high, so these results would be unreliable if the narrow f bands of La lay near a band edge, which this calculation doesn't tell.", "Within 0.3 eV of their bottom, the conduction bands have minima at the zone-boundary point k = (0, 1, 0) (one valley). Here k is in the reciprocal axes of the conventional cell. Valleys with a barrier of under 15 meV between them count as one. Where two bands cross, the interpolation can make the crossing look like a valley.", "The sums count the calculated bands' states within 1.2 eV of the band edges, with BoltzTraP2's limit on the Fermi function's argument (fd._FD_XMAX) set to 60. For the second set, our script finds the mean squared velocity at each energy in bins of 0.005 meV, on up to eight randomly shifted k-meshes. Some of the higher conduction bands in that range were left out, which can make the values at 900 K slightly off.", "BoltzTraP2 interpolated the bands from 369 k-points that symmetry leaves distinct, and misses further points near the edges by about 1 meV. The crystal's lattice planes lie up to 10.1 Å apart, so each k-point near a band edge was put on a line of 12 across the zone, at right angles to those planes. As a check, the sums were repeated with lines of half as many, and with a Fourier series that is smoother from one line to the next, each time with other random shifts. That changes the given tables of Seebeck coefficients and conductivities by 5% or less, with a coefficient's size taken as at least 86 μV/K and at most 500.", "The undoped values hang on the gap, and the coefficient above all on the assumption that electrons and holes have the same relaxation time. At 900 K they hold only for a perfect crystal, since a real one's defects can outnumber so few carriers. At 300 and 600 K so few carriers cross the gap that they aren't given."]}, "run_times": {"this_property": ["r²SCAN single point, 2 runs (8 atoms): 7 s (45 k-points) and 14 s (144 k-points) on 4 vCPUs (AMD EPYC).", "r²SCAN single point with band energies, 2 runs (8 atoms, 45 k-points): 10 s (bands at 16 k-points) and 17 s (bands at 52 k-points) on 4 vCPUs (AMD EPYC).", "r²SCAN+SOC single point with band energies, 3 runs (8 atoms, 45 k-points): from 15 s (bands at 34 k-points) to 27 s (bands at 84 k-points) on 16 vCPUs (AMD EPYC), summing to 57 s.", "r²SCAN+SOC single point with band energies, 2 runs (8 atoms, 45 k-points, bands at 131 k-points): 5.2 to 6.6 min each on 4 vCPUs (Intel Xeon).", "BoltzTraP2, band interpolation and Boltzmann transport, 3 runs (8 atoms, 12 bands): from 11 s (251 irreducible k-points) to 15 s (369 irreducible k-points) on 4 vCPUs (AMD EPYC), summing to 38 s.", "BoltzTraP2, band interpolation and search for valleys (8 atoms, 12 bands, 113 irreducible k-points): 2 s on 4 vCPUs (AMD EPYC).", "Together these used 68 vCPU-minutes."]}}